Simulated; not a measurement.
{"fragment": "Si2H6", "formula": "Si2H6", "covered_by": "Cl*, 12 in the cell, or 8.9 a nm²", "face": "Mo₃Si(110)", "about": "Part of a network of reactions for the thermal atomic layer deposition of Mo3Si on itself. The slab was cut from the crystal at rev-vdW-DF2's lattice (a = 4.891 Å), and is 6.7 Å thick, with its lowest 44% of atoms held and Si outermost. In rev-vdW-DF2 it had the lowest surface energy of 15 endings of 5 low-index faces that aren't polar, each in its smallest cell, at chemical potentials midway between those of the film's equilibria with its two neighbouring solids. In rev-vdW-DF2's tests of this slab with Cl, CO and an adatom, a finer k-mesh than the energies' moved an energy of adsorption by up to 0.008 eV (0.5%), a wider cell (where the site was the same) by 0.005 eV (0.3%), and more held layers by 0.05 eV (3.1%), where the percentages are of those energies' mean size.", "method": "Plane-wave PAW DFT in our DFT code. rev-vdW-DF2 made the structures and vibrations, from starts that learned potentials proposed, and r²SCAN+rVV10, optB88-vdW and RPBE are single points on those structures. optB88-vdW is close kin to rev-vdW-DF2, so their agreement shows little. RPBE has no dispersion, so it binds large fragments too weakly, to the slab and to each other. A star marks what is adsorbed. Energies are electronic, with no zero-point energy unless they say so. PET-MAD ran with D3 dispersion. The slab is Mo48Si24, with its lowest 32 atoms held, in a cell of 1.35 nm² by 27.5 Å, with a dipole correction. Its k-mesh is 2×2 shifted for structures and 3×3 shifted for energies, which are extrapolated from a Gaussian smearing of 0.2 eV. Each energy had a search for lower electronic states. rev-vdW-DF2's also tested for a magnet, and the other methods have spin only where it found one. In a bond or a structure the slab's atoms are marked (s) and the layer's (l), and z is from the slab's highest atom under the layer alone. Atoms count as bonded within 1.22 times the sum of their covalent radii plus 0.1 Å, and hollows of different stacking aren't told apart. Wavenumbers are with the slab held still, so by the reduced mass the stretch of a bond to one of its atoms is too low, by up to about half where that atom is much the lighter. The layer is held still too, so the stretch of a heavy atom's bond to one of its light atoms can be several times too low. The layer's copies are spectators, and whatever the equation names is added to them. Every structure has that same count, which stay whole on the slab but are arranged anew, and its energy is taken against the layer alone, as its own search arranged it, which needn't be the lowest way. What is added can squeeze the spectators into the rest of a small cell, which can cost more than on a wide face at this coverage. Only a metal atom that is added, bare or in a complex, may bond to spectators, and not if one of its ligands is their like. Any other bond to one counts as another species, and so as another step. Whether such a layer would form, or last at a process's temperature, isn't tested here.", "the_layer_alone_in_rev-vdW-DF2": {"copies_by_their_bonds": {"Cl to 1 Mo": 4, "Cl to 1 Si": 4, "Cl to 1 Mo and 1 Si": 4}}, "known_errors": ["Against 9 binding energies of H, O and small molecules on Ru, Rh and Ir, derived from measurements, the mean absolute error was 0.33 eV (29% of the mean size) in rev-vdW-DF2, 0.49 (43%) in r²SCAN+rVV10, 0.33 (29%) in optB88-vdW and 0.29 (25%) in RPBE. In rev-vdW-DF2, all of them were too strong. RPBE's error is mostly that of NH₃ and two alkanes, which it binds too weakly or not at all. In rev-vdW-DF2, 7 differences between them of over 0.2 eV (0.61 on average) were 25% off, and 100% had the right sign. So rev-vdW-DF2 missed our pass mark (0.2 eV and 25%, with differences under 50% off and 85% right in sign). Trends between faces are barely tested. No measured case had a halogen, a precursor or a large ligand, or was on Mo or a compound.", "That check is of clean faces. Among spectators only two values were checked, water's binding among O on Ru and CO's barrier to burning among O on Rh (with 0.44 of a layer, against the measured 0.5), and the mean absolute error was 0.18 eV (20% of the mean size) in rev-vdW-DF2, 0.33 (37%) in r²SCAN+rVV10, 0.18 (21%) in optB88-vdW and 0.27 (30%) in RPBE. These are too few for a pass.", "A lower arrangement may exist. A fragment that is no step's reactant has seldom had such a start.", "Of 161 random states and tops on covered faces, a search twice as long from another seed found one lower by over 0.1 eV for 29 (18%), by 1.12 eV at most, and only a higher one for 25. It found one for 1 of the 2 that had none.", "In 14 random cases with no spin in the narrower cells, VASP's r²SCAN+rVV10 gave the saddles' heights over their two ends within 0.008 eV of this program's on average (1.0% of their mean size), and 0.04 eV at worst."], "search": "The learned potential PET-MAD relaxed 56 starts, and then 48 changes to the lowest. The starts brought the free molecule down onto the layer or into a hole in it, or took its poses from the clean face, so a lower form may lie behind a barrier. Some were set aside, as it bonded to a spectator (1 start); it broke up (1 start). Another learned potential relaxed the lowest again. DFT relaxed 5 of the proposed structures.", "reaction": "Si2H6(g) → Si2H6*", "its_energy_eV": {"covered": {"rev-vdW-DF2": -0.27, "r²SCAN+rVV10": -0.35, "optB88-vdW": -0.34, "RPBE": 0.12, "range": "0.47 eV, 174% of their mean size (0.08 eV without RPBE)", "signs": "differ, but only by RPBE's"}, "clean": {"rev-vdW-DF2": -1.72, "r²SCAN+rVV10": -1.86, "optB88-vdW": -1.53, "RPBE": -0.82}}, "rise_from_the_clean_face_eV": {"rev-vdW-DF2": 1.44, "r²SCAN+rVV10": 1.51, "optB88-vdW": 1.19, "RPBE": 0.93, "range": "0.58 eV, 46% of their mean size (0.32 eV without RPBE)", "signs": "agree"}, "in_rev-vdW-DF2": {"bonded": "it lies clear of the slab", "bonded_on_the_clean_face": "Si to 2 Mo and 2 Si; H to 1 Mo; Si to 1 Mo and 1 Si; H to 1 Si", "bonds_to_the_slab_Å": "none, and the nearest contact is 4.09 Å", "own_bonds_Å": {"Si1–H2": 1.49, "Si1–H3": 1.49, "Si1–H4": 1.49, "Si1–Si5": 2.34, "Si5–H6": 1.49, "Si5–H7": 1.49, "Si5–H8": 1.5}, "bader_charge_e": 0.02, "bader_charges_e": {"Si1": 1.94, "H2": -0.64, "H3": -0.65, "H4": -0.64, "Si5": 1.94, "H6": -0.64, "H7": -0.65, "H8": -0.65}, "work_function_eV": {"the_layer_alone": 5.84, "with_it": 5.79}, "wavenumbers_cm-1": "31 33 48 54 57 97 156 358 367 419 605 612 813 886 911 912 927 928 2141 2145 2154 2156 2162 2170", "to_the_nearest_spectators_Å": ["H6–Cl(l) 2.97", "H2–Cl(l) 3.09", "H6–Cl(l) 3.13"], "structure_Å": "Si1 0.00 0.00 5.05; H2 1.05 -0.14 3.99; H3 0.63 -0.23 6.38; H4 -1.04 -1.05 4.82; Si5 -0.95 2.14 4.94; H6 -1.76 2.28 3.70; H7 -1.84 2.37 6.12; H8 0.12 3.18 4.94; Cl(l) -1.52 4.27 1.51; Cl(l) 3.48 0.14 2.11; Cl(l) -4.44 2.25 2.08"}, "notes": ["Si2H6* is bound differently on the clean face (Si to 2 Mo and 2 Si; H to 1 Mo; Si to 1 Mo and 1 Si; H to 1 Si), so the two faces' values are of unlike states."], "doubts": ["Some of these results are doubtful; see the notes after them."], "notes_on_the_results": {"doubts": ["In rev-vdW-DF2 1 of 5 starts of Si2H6* didn't stay as they were. The lowest of those became 2 SiH3*, 1.91 eV above the given state, which may be short-lived."]}, "run_times": ["a search for a fragment's layers with the learned potential PET-MAD (92 atoms): 3,029 s on 16 vCPUs (AMD EPYC).", "anneals by molecular dynamics, and relaxations with a learned potential, and not DFT (84 atoms): 100 s on one shared H100.", "relaxations with a learned potential, and not DFT, 2 runs (84 to 92 atoms): 1 to 2 s each on one shared H100.", "rev-vdW-DF2 relaxation of a slab in our DFT code, 10 runs (84 to 92 atoms): 73 to 642 s each on 16 vCPUs (AMD EPYC, Intel Xeon).", "rev-vdW-DF2 single point on a slab in our DFT code, with a search for lower electronic states, 7 runs (84 to 92 atoms): 27 to 769 s each on 16 vCPUs (AMD EPYC, Intel Xeon).", "a search for a fragment's poses with the learned potential PET-MAD (80 atoms): 496 s on 16 vCPUs (AMD EPYC).", "a search for a fragment's poses among spectators with the learned potential PET-MAD (92 atoms): 957 s on 16 vCPUs (AMD EPYC).", "r²SCAN+rVV10 single point on a slab in our DFT code, with a search for lower electronic states, 4 runs (84 to 92 atoms): 141 to 285 s each on 16 vCPUs (AMD EPYC, Intel Xeon).", "optB88-vdW single point on a slab in our DFT code, with a search for lower electronic states, 4 runs (84 to 92 atoms): 58 to 186 s each on 16 vCPUs (AMD EPYC, Intel Xeon).", "RPBE single point on a slab in our DFT code, with a search for lower electronic states, 4 runs (84 to 92 atoms): 47 to 56 s each on 16 vCPUs (AMD EPYC).", "rev-vdW-DF2 force constants of an adsorbate by finite differences in our DFT code, 2 runs (92 atoms): 346 to 508 s each on 16 vCPUs (AMD EPYC).", "rev-vdW-DF2 relaxation with a molecule's height held in our DFT code, with the learned potential PET-MAD choosing the steps (92 atoms): 176 s on 16 vCPUs (Intel Xeon)."]}